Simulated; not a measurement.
{"formula": "Fe3Pd12Cu", "space_group": "P4/mmm", "property": "magnetic ground state among collinear orders", "method": {"name": "r²SCAN", "program": "dft", "known_error": "On metals of V to Ni other than oxides and halides in our tests, it told rightly whether a magnet has a net moment or is an antiferromagnet in 82 of 96, made strong magnets' net moments 14% too large on average, and gave moments to 13 of 22 that have no magnetic order. Its competing phases and elements may have used any of our builds. Put on one zero, their energies agreed within 0.13 meV per atom in nine of ten, but about one magnetic run in fifty ended in another state."}, "notes": ["The moments are spins alone, and a site's is that within a sphere whose radius is about 0.4 of its atom's shortest bond.", "A label such as Fe1 counts that element's sites, in the structure's order.", "Moments that are too large can reverse the polarisation's sign, as they do in iron.", "r²SCAN puts the magnetic metals Cr, Fe and Co too low in energy beside many of their compounds, so one that has been made can seem unstable, most of all where that element is among its competing phases.", "In our tests r²SCAN made most magnetic metals' net moments too large, a few by over half. A weak moment can be several times too large, and even a large one may not be real."], "caution": "Some of these results are doubtful; see the notes after them.", "values": {"magnetic_order": "ferromagnetic", "kind_of_order_is_decided_in_this_method": true, "net_moment_μB_per_formula_unit": 14.11, "magnetisation_T": 0.72, "site_moments_μB": {"Fe1": 3.56, "Fe2": 3.55, "Pd1": 0.36, "Pd2": 0.27, "Pd3": 0.36, "Pd4": 0.36, "Pd5": 0.32}, "spin_polarisation_at_fermi_level_percent": -48, "list_of_orders": [{"order": "parallel spins", "energy_meV_per_magnetic_atom": 0}, {"order": "spins opposed in none of the Fe1–Fe1 pairs at 3.86 Å, none of the Fe1–Fe2 pairs at 3.91 Å and all of the Fe2–Fe2 pairs at 7.61 Å", "energy_meV_per_magnetic_atom": 18.9}, {"order": "spins opposed in none of the Fe1–Fe1 pairs at 3.86 Å, all of the Fe1–Fe2 pairs at 3.91 Å and none of the Fe2–Fe2 pairs at 7.61 Å", "energy_meV_per_magnetic_atom": 75}, {"order": "spins opposed in all of the Fe1–Fe1 pairs at 3.86 Å, none of the Fe1–Fe2 pairs at 3.91 Å and none of the Fe2–Fe2 pairs at 7.61 Å", "energy_meV_per_magnetic_atom": 144}]}, "structure": {"cell": {"a": 3.859, "c": 15.397}, "sites": [["Fe", "1a", 0, 0, 0], ["Fe", "2g", 0, 0, 0.2535], ["Pd", "1c", 0.5, 0.5, 0], ["Pd", "1d", 0.5, 0.5, 0.5], ["Pd", "2h", 0.5, 0.5, 0.2496], ["Pd", "4i", 0, 0.5, 0.125], ["Pd", "4i", 0, 0.5, 0.374], ["Cu", "1b", 0, 0, 0.5]], "relaxed_in": "r²SCAN", "starting_structure": "a calculated one from the Alexandria database"}, "ground_state": {"method": "r²SCAN", "program": "dft", "energy_above_hull_meV_per_atom": 19}, "notes_on_the_results": {"notes": ["By their coarse meshes of k-points, the list's energies can be several meV off.", "The polarisation is averaged over about 0.1 eV, and is negative since it favours the minority spin.", "This is the lowest state found from 16 collinear starts. The list's distances and energies, per Fe, are from rougher runs with fewer k-points, on the structure relaxed from parallel spins. With the two compared states relaxed and with the full k-points, the best other state lies 19.5 meV per Fe higher. The list leaves out further states, from +89 up."]}}